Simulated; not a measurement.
{"formula": "Co3O4", "space_group": "Fd-3m", "property": "the electronic and static permittivities, Born charges and optical vibrations at Γ", "method": {"name": "the dielectric response, starting from the crystal as relaxed in r²SCAN+rVV10", "program": "our DFT code", "run_in": "r²SCAN+rVV10, with HSE06's ε∞", "as_run": ["Our DFT code calculated the vibrations at Γ and the Born charges in r²SCAN+rVV10, from the forces and the Berry phases with atoms moved, for the relaxed crystal, in its magnetic order and averaged over that order's domains. Perturbation theory here doesn't take that functional with spin, so the electronic permittivity is HSE06's, on the same structure. In our tests HSE06's electronic permittivity was 5% below the measured one in MnO, and 7 to 25% below PBEsol+U's in four oxides."], "by_quantity": ["birefringence: HSE06, on the structure from r²SCAN+rVV10, of the electrons alone, at long wavelengths; in size", "electronic permittivity: HSE06, on the structure from r²SCAN+rVV10", "refractive index: HSE06, on the structure from r²SCAN+rVV10, of the electrons alone, at long wavelengths"], "in_general": "Perturbation theory gives the electronic permittivity and, except in most magnets, the Born charges. Where it can't take the ground state's functional, another stands in. Harmonic vibrations give the ions' part. Against measurements, r²SCAN's electronic permittivity was typically 5% off (HSE06's 2%), at worst 31% high or 66% low, and the top frequency 3%. Across 120 crystals, r²SCAN's static permittivity was typically 4% off below 20, and 21% above. Our DFT code gives the electrons' response and force constants. A repeat uses VASP. Our own scripts take slopes where runs give only forces or Berry phases, impose symmetry and sum rules, find the modes, and apply Gonze and Lee's formulas."}, "notes": ["Our DFT code calculated the vibrations at Γ and the Born charges in r²SCAN+rVV10, from the forces and the Berry phases with atoms moved, for the relaxed crystal, in its magnetic order and averaged over that order's domains. Perturbation theory here doesn't take that functional with spin, so the electronic permittivity is HSE06's, on the same structure. In our tests HSE06's electronic permittivity was 5% below the measured one in MnO, and 7 to 25% below PBEsol+U's in four oxides."], "structure": {"origin_choice": 2, "cell": {"a": 8.023}, "sites": [["Co", "8a", 0.125, 0.125, 0.125], ["Co", "16d", 0.5, 0.5, 0.5], ["O", "32e", 0.2632, 0.2632, 0.2632]], "relaxed_in": "r²SCAN+rVV10", "starting_structure": "a measured one from the Crystallography Open Database"}, "values": {"electronic_permittivity": "5.94 (in HSE06, on the structure from r²SCAN+rVV10)", "static_permittivity": 9.4, "refractive_index": "2.437 (in HSE06, on the structure from r²SCAN+rVV10)", "birefringence": "0 (in HSE06, on the structure from r²SCAN+rVV10)", "lowest_optical_vibration_at_Γ_in_cm⁻¹": "199 (in r²SCAN+rVV10)", "highest_vibration_at_Γ_without_the_longitudinal_shift_in_cm⁻¹": "694 (in r²SCAN+rVV10)", "highest_vibration_at_Γ_with_the_longitudinal_shift_in_cm⁻¹": 718}, "notes_on_the_results": {"notes": ["Electronic permittivity ε∞, with the ions held: 5.94. Well below the gap and above the vibrations, the mean gives a refractive index of 2.437.", "Born charges in e, as means over directions: Co1 +2.41, Co2 +2.54 (principal values +2.00, +2.00 and +3.61), O −1.87.", "Static permittivity, with the ions free and the cell held: 9.35. Of the 3.41 that the ions add to the mean, 2.16 comes from the vibration at 573 cm⁻¹ (kinetic energy 68% O and 32% Co), 0.78 from that at 225 cm⁻¹ (88% Co and 12% O) and 0.36 from that at 661 cm⁻¹ (87% O and 13% Co). The polar vibrations' mean frequency, weighted by what each adds and taken over inverse squares, is 382 cm⁻¹.", "Optical vibrations at Γ, without the longitudinal shift, in cm⁻¹: 199 (×3), 225* (×3), 240 (×3), 368 (×2), 398* (×3), 465 (×3), 482, 496 (×2), 532 (×3), 533 (×3), 536 (×2), 573* (×3), 626 (×3), 661* (×3), 685, 694. Those marked * are infrared-active. The lowest one's kinetic energy is 92% Co, and the highest one's 100% O. With the field that a long polar wave brings, the highest frequency in any direction is 718 cm⁻¹, and that vibration's kinetic energy is 76% O and 24% Co.", "For comparison, the crystal was relaxed again and calculated wholly in PBEsol, with a U of 3.32 eV on Co, without dispersion forces. Its volume there is 0.8% larger. That gives a mean electronic permittivity of 8.13 and a static one of 11.1, with the lowest vibration at 197 cm⁻¹."]}, "run_times": {"this_calculation": ["Our DFT code, r²SCAN+rVV10 finite-difference Γ-point phonons with their ground state (28 atoms, 108 k-points, spin-polarised): 90 min on 16 vCPUs (Intel Xeon).", "Our DFT code, r²SCAN+rVV10 single point with Berry-phase polarisation, 12 runs (28 atoms, 7×7×7 k-mesh, spin-polarised): 4.7 to 17 min each on 16 vCPUs, summing to 2.1 h.", "Our DFT code, HSE06 single point (28 atoms, 32 k-points, spin-polarised): 2.7 min on 16 vCPUs (AMD EPYC).", "Our DFT code, HSE06 DFPT permittivity and Born charges with their ground state (28 atoms, 32 k-points, spin-polarised): 18 min on 32 vCPUs (AMD EPYC).", "Our DFT code, PBEsol+U single point, 2 runs (28 atoms, 32 k-points, spin-polarised): 35 to 39 s each on 4 vCPUs (Intel Xeon).", "Our DFT code, PBEsol+U single point (28 atoms, 196 k-points, spin-polarised): 31 s on 16 vCPUs (Intel Xeon).", "Our DFT code, PBEsol+U search for the lowest filling of the orbitals (28 atoms, 16 k-points, spin-polarised, light settings): 86 s on 4 vCPUs (Intel Xeon).", "Our DFT code, PBEsol+U relaxation (28 atoms, 32 k-points, spin-polarised, 5 steps): 60 s on 16 vCPUs (AMD EPYC).", "Our DFT code, PBEsol+U single point with band energies, 3 runs (28 atoms, 196 k-points, spin-polarised): from 24 s (bands at 19 k-points) to 51 s (bands at 48 k-points) on 16 vCPUs, summing to 1.8 min.", "Our DFT code, PBEsol+U DFPT Γ-point phonons, permittivity and Born charges with their ground state (28 atoms, 64 k-points, 128-point k-mesh for the field's response in a reduced basis, spin-polarised): 26 min on 16 vCPUs (AMD EPYC).", "Together these used 76 vCPU-hours."]}}